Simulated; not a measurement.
{"formula": "YPdAuIn", "space_group": "F-43m", "property": "plasma frequency and Fermi velocity", "method": {"name": "r²SCAN", "program": "The DFT code and BoltzTraP2 26.3.1", "known_error": "In our tests on 28 metals, its plasma frequencies missed the measured ones by 13% in the median and were mostly too high, most of all in the magnets Fe and FeSn, at 1.7 and 2.6 times the measured."}, "notes": ["BoltzTraP2 interpolated the bands from 220 irreducible k-points. The sums over the Fermi surface are at 300 K, without spin–orbit coupling. The plasma frequency is Drude's, unscreened. All electrons are taken to have one mean free path λ, which isn't calculated. Correlations that make electrons heavier are left out."], "values": {"plasma_frequency_eV": 6.05, "rms_fermi_velocity_1e5_m_per_s": 7.75, "resistivity_times_mean_free_path_1e-16_ohm_m2": 10.8}, "structure": {"cell": {"a": 6.853}, "sites": [["Y", "4a", 0, 0, 0], ["Pd", "4c", 0.25, 0.25, 0.25], ["Au", "4d", 0.75, 0.75, 0.75], ["In", "4b", 0.5, 0.5, 0.5]], "relaxed_in": "r²SCAN", "starting_structure": "a calculated one from the Materials Project"}, "ground_state": {"method": "r²SCAN", "program": "dft", "energy_above_hull_meV_per_atom": 41, "magnetic_order": "none"}, "notes_on_the_results": {"notes": ["On their own k-mesh, these sums have 0.47 states per eV and atom at the Fermi level."]}, "run_times": {"this_property": ["r²SCAN single point with band energies, 5 runs (4 atoms, 8×8×8 k-mesh): from 7 s (bands at 45 k-points) to 29 s (bands at 320 k-points) on 4 vCPUs (AMD EPYC), summing to 89 s.", "BoltzTraP2, band interpolation and Boltzmann transport, 3 runs (4 atoms, 4 bands): from 9 s (45 irreducible k-points) to 10 s (104 irreducible k-points) on 4 vCPUs (Intel Xeon), summing to 28 s.", "Together these used 7.8 vCPU-minutes."]}}